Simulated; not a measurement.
{"formula": "Rb8I3Br4", "space_group": "C2/m", "property": "Bader charges", "method": {"name": "r²SCAN+rVV10, with Bader's analysis of the density", "program": "our DFT code", "known_error": "In our tests on over 100 crystals, our DFT code's and VASP's mean charges of an element differed by 0.01 e in the median, and by about 0.3 e at most, in perchlorates, where our DFT code's match a calculation with all the electrons."}, "notes": ["A Bader charge is not an oxidation state: in a salt it's usually smaller, and in an alloy it also counts how the atoms share the space.", "Our own script averages the atoms' charges, and gives any maximum of the density on a bond between two like atoms of a non-metal or metalloid to those atoms.", "The values leave out spin–orbit coupling.", "The remaining notes are on the crystal's structure and ground state.", "r²SCAN+rVV10 can choose the wrong magnetic order, or give one to a crystal that really has none."], "caution": "The crystal's structure or ground state is in some doubt; see the notes after the results.", "values": {"mean_charges_e": {"Rb": 0.8, "I": -0.83, "Br": -0.86}, "mean_basin_volumes_Å3": {"Rb": 33.1, "I": 63.0, "Br": 52.6}, "electrons_outside_the_atoms_per_formula_unit": 0.49}, "structure": {"cell": {"a": 14.146, "b": 14.156, "c": 10.006, "beta": 134.94}, "sites": [["Rb", "4g", 0, 0.2561, 0], ["Rb", "4h", 0, 0.2528, 0.5], ["Rb", "4i", 0.2579, 0, 0.5115], ["Rb", "4i", 0.2601, 0, 0.0075], ["I", "2a", 0, 0, 0], ["I", "4e", 0.25, 0.25, 0], ["Br", "2b", 0, 0.5, 0], ["Br", "2d", 0, 0.5, 0.5], ["Br", "4f", 0.25, 0.25, 0.5]], "relaxed_in": "r²SCAN+rVV10", "starting_structure": "a calculated one from the Alexandria database"}, "ground_state": {"method": "r²SCAN+rVV10", "program": "our DFT code", "energy_above_hull_meV_per_atom": 37, "magnetic_order": "ferromagnetic", "kind_of_order_is_decided_in_this_method": false}, "notes_on_the_results": {"notes": ["The density has maxima away from the nuclei, whose 0.49 electrons per formula unit belong to no atom.", "The basins leave out 6% of the cell, where the density is under 0.001 electrons per bohr³ or belongs to no atom.", "The remaining notes are on the crystal's structure and ground state.", "The magnetic order is undecided, since a rougher run with opposed spins, which are slight within the atomic spheres, ended near or below parallel spins and wasn't followed up.", "In r²SCAN+rVV10, a gap as narrow as this crystal's is often half the real one, or less."]}, "run_times": {"this_property": ["Our DFT code, r²SCAN+rVV10 single point with Bader charges (15 atoms, 5×5×5 k-mesh, spin-polarised): 2.9 min on 16 vCPUs (Intel Xeon)."]}}